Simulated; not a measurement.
{"material": "amorphous Zr₀.₉Mg₀.₁O₁.₉ on GaN", "family": "amorphous insulators on GaN and silicon carbide", "design": {"channel": "GaN", "host": "Zr", "guest": "Mg", "share": 0.1, "nitrogen": 0}, "what": "one periodic stack of amorphous Zr₀.₉Mg₀.₁O₁.₉ and GaN(0001), with two interfaces", "formula": "Ga120Mg4Zr33H18N120O79", "method": "Quenched from the melt with the learned potential PET-MAD, and partly relaxed in r²SCAN with the channel's inner planes held. The barriers use this stack's line-up, HSE06 edges for the channel, and dielectric-dependent PBE0 edges for the vibrating glass. The channel is two mirrored halves, whose backs are capped with hydrogen and face each other across a gap.", "check_against_measurements": {"summary": "Barriers for holes were compared with 18 photoemission values from three groups, mostly of simple oxides on GaN. A change of insulator within one group's values was 0.63 eV off, against 1.03 eV for predicting no change, but among the metal oxides alone it was hardly better than predicting no change. Barriers for electrons failed the same check (1.6 eV off, no better than no change), and oxynitrides, the interface's own dipole and the other properties are unchecked.", "properties": {"barrier for holes": {"bar": "missed, with an error in a change of 0.63 eV, where 0.5 was allowed and predicting no change gives 1.03", "least_change_taken_as_resolved": "0.65 eV"}}, "failed": {"barrier for electrons": "an error in a change of 1.63 eV, against a bar of 0.50 and 1.60 for predicting no change"}}, "known_limit": "Against 12 measured cases on GaN and SiC, ten of this method's conduction edges were within about 0.8 eV, as often high as low. MgO's was about 3 eV too low, and that of an oxide of Al and Ti 1.5 eV too high. So a change in the barrier for electrons between insulators was no better than predicting none.", "caveats": ["By our own rule, a cell is partly crystallised if its cations' strongest Bragg peak is over half a perfect crystal's. Glassy ones have 0.15 to 0.4 of it, and some lie between.", "The hybrid's gaps of these glasses can miss those of real films by about 2 eV either way. Silica's is 9.9 eV against a measured 8.9 (Afanas'ev and Stesmans, 2000), and MgO's barriers on GaN are 2.3 eV for holes and 0.1 for electrons, against a measured 1.2 and 2.8 (Supardan and colleagues, 2019)."], "against_photoemission": "This very pair wasn't compared. In the check's ZrO₂ on GaN, the insulator's conduction edge over the channel's valence edge is 0.32 eV below one group's measured value, and the barrier for holes is 0.75 eV above one group's measured value. This design may miss by another amount.", "quench_ps": 13.8, "partly_crystallised": false, "strongest_bragg_peak_of_the_cations": 0.459, "barriers_ev": {"electrons": 1.06, "holes": 1.307}, "r2scan_gap_at_one_k_point_ev": 2.343, "largest_force_left_ev_angstrom": 0.109, "structure_from_learned_potential": {"lattice_angstrom": [[9.567, 5.524, 0.0], [-9.567, 5.524, 0.0], [0.0, 0.0, 44.488]], "sites_fractional": [["Ga", 0.0002, 0.4966, 0.6301], ["Ga", 0.1681, 0.8295, 0.6297], ["Ga", 0.002, 0.9966, 0.6311], ["Ga", 0.1677, 0.3312, 0.6309], ["Ga", 0.3379, 0.6628, 0.6308], ["Ga", 0.3338, 0.1642, 0.6293], ["Ga", 0.5008, 0.4943, 0.6312], ["Ga", 0.6705, 0.8292, 0.6314], ["Ga", 0.4983, 0.9956, 0.6302], ["Ga", 0.6683, 0.3302, 0.6297], ["Ga", 0.8338, 0.664, 0.6325], ["Ga", 0.8331, 0.162, 0.6295], ["N", 0.1695, 0.6626, 0.6166], ["N", 0.3334, 0.9963, 0.6156], ["N", 0.1662, 0.164, 0.616], ["N", 0.3348, 0.4958, 0.6165], ["N", 0.503, 0.8292, 0.6166], ["N", 0.5017, 0.3302, 0.6159], ["N", 0.667, 0.6622, 0.617], ["N", 0.8354, 0.9957, 0.6162], ["N", 0.6666, 0.1626, 0.6159], ["N", 0.8351, 0.4998, 0.6165], ["N", 0.0003, 0.8296, 0.6168], ["N", 0.9995, 0.3303, 0.6162], ["Ga", 0.1673, 0.6661, 0.5725], ["Ga", 0.3335, 0.9996, 0.572], ["Ga", 0.1663, 0.1663, 0.5724], ["Ga", 0.3336, 0.4994, 0.5726], ["Ga", 0.5006, 0.8326, 0.5726], ["Ga", 0.5003, 0.3333, 0.5722], ["Ga", 0.6668, 0.6661, 0.5729], ["Ga", 0.8336, 0.9991, 0.5724], ["Ga", 0.6666, 0.1661, 0.5722], ["Ga", 0.8337, 0.5006, 0.5726], ["Ga", 0.9997, 0.8328, 0.5727], ["Ga", 0.0001, 0.333, 0.5723], ["N", 0.0, 0.5, 0.5579], ["N", 0.1667, 0.8333, 0.5579], ["N", 0.0, 0.0, 0.5579], ["N", 0.1667, 0.3333, 0.5579], ["N", 0.3333, 0.6667, 0.5579], ["N", 0.3333, 0.1667, 0.5579], ["N", 0.5, 0.5, 0.5579], ["N", 0.6667, 0.8333, 0.5579], ["N", 0.5, 0.0, 0.5579], ["N", 0.6667, 0.3333, 0.5579], ["N", 0.8333, 0.6667, 0.5579], ["N", 0.8333, 0.1667, 0.5579], ["Ga", 0.0, 0.5, 0.5139], ["Ga", 0.1667, 0.8333, 0.5139], ["Ga", 0.0, 0.0, 0.5139], ["Ga", 0.1667, 0.3333, 0.5139], ["Ga", 0.3333, 0.6667, 0.5139], ["Ga", 0.3333, 0.1667, 0.5139], ["Ga", 0.5, 0.5, 0.5139], ["Ga", 0.6667, 0.8333, 0.5139], ["Ga", 0.5, 0.0, 0.5139], ["Ga", 0.6667, 0.3333, 0.5139], ["Ga", 0.8333, 0.6667, 0.5139], ["Ga", 0.8333, 0.1667, 0.5139], ["N", 0.1667, 0.6667, 0.4995], ["N", 0.3333, 1.0, 0.4995], ["N", 0.1667, 0.1667, 0.4995], ["N", 0.3333, 0.5, 0.4995], ["N", 0.5, 0.8333, 0.4995], ["N", 0.5, 0.3333, 0.4995], ["N", 0.6667, 0.6667, 0.4995], ["N", 0.8333, 1.0, 0.4995], ["N", 0.6667, 0.1667, 0.4995], ["N", 0.8333, 0.5, 0.4995], ["N", 0.0, 0.8333, 0.4995], ["N", 1.0, 0.3333, 0.4995], ["Ga", 0.1667, 0.6667, 0.4555], ["Ga", 0.3333, 1.0, 0.4555], ["Ga", 0.1667, 0.1667, 0.4555], ["Ga", 0.3333, 0.5, 0.4555], ["Ga", 0.5, 0.8333, 0.4555], ["Ga", 0.5, 0.3333, 0.4555], ["Ga", 0.6667, 0.6667, 0.4555], ["Ga", 0.8333, 1.0, 0.4555], ["Ga", 0.6667, 0.1667, 0.4555], ["Ga", 0.8333, 0.5, 0.4555], ["Ga", 0.0, 0.8333, 0.4555], ["Ga", 1.0, 0.3333, 0.4555], ["N", 0.0, 0.5, 0.4412], ["N", 0.1667, 0.8333, 0.4412], ["N", 0.0, 0.0, 0.4412], ["N", 0.1667, 0.3333, 0.4412], ["N", 0.3333, 0.6667, 0.4412], ["N", 0.3333, 0.1667, 0.4412], ["N", 0.5, 0.5, 0.4412], ["N", 0.6667, 0.8333, 0.4412], ["N", 0.5, 0.0, 0.4412], ["N", 0.6667, 0.3333, 0.4412], ["N", 0.8333, 0.6667, 0.4412], ["N", 0.8333, 0.1667, 0.4412], ["Ga", 0.0, 0.5, 0.3972], ["Ga", 0.1667, 0.8333, 0.3972], ["Ga", 0.0, 0.0, 0.3972], ["Ga", 0.1667, 0.3333, 0.3972], ["Ga", 0.3333, 0.6667, 0.3972], ["Ga", 0.3333, 0.1667, 0.3972], ["Ga", 0.5, 0.5, 0.3972], ["Ga", 0.6667, 0.8333, 0.3972], ["Ga", 0.5, 0.0, 0.3972], ["Ga", 0.6667, 0.3333, 0.3972], ["Ga", 0.8333, 0.6667, 0.3972], ["Ga", 0.8333, 0.1667, 0.3972], ["N", 0.1667, 0.6667, 0.3828], ["N", 0.3333, 1.0, 0.3828], ["N", 0.1667, 0.1667, 0.3828], ["N", 0.3333, 0.5, 0.3828], ["N", 0.5, 0.8333, 0.3828], ["N", 0.5, 0.3333, 0.3828], ["N", 0.6667, 0.6667, 0.3828], ["N", 0.8333, 1.0, 0.3828], ["N", 0.6667, 0.1667, 0.3828], ["N", 0.8333, 0.5, 0.3828], ["N", 0.0, 0.8333, 0.3828], ["N", 1.0, 0.3333, 0.3828], ["H", 0.3333, 1.0, 0.3598], ["H", 0.1667, 0.1667, 0.3598], ["H", 0.3333, 0.5, 0.3598], ["H", 0.5, 0.8333, 0.3598], ["H", 0.6667, 0.6667, 0.3598], ["H", 0.6667, 0.1667, 0.3598], ["H", 0.8333, 0.5, 0.3598], ["H", 0.0, 0.8333, 0.3598], ["H", 1.0, 0.3333, 0.3598], ["Ga", 0.0023, 0.5016, 0.0023], ["Ga", 0.1662, 0.8329, 0.0004], ["Ga", 0.0031, 0.9961, 0.0005], ["Ga", 0.166, 0.3316, 0.9992], ["Ga", 0.3356, 0.67, 0.9995], ["Ga", 0.3363, 0.1659, 0.9988], ["Ga", 0.5015, 0.5009, 0.9986], ["Ga", 0.6685, 0.8332, 0.9999], ["Ga", 0.5012, 0.0004, 0.0003], ["Ga", 0.6702, 0.3362, 0.9991], ["Ga", 0.8328, 0.6661, 0.0014], ["Ga", 0.8367, 0.1707, 0.999], ["N", 0.17, 0.6689, 0.015], ["N", 0.3344, 0.0003, 0.0141], ["N", 0.1697, 0.166, 0.0139], ["N", 0.3335, 0.5005, 0.0128], ["N", 0.5018, 0.8349, 0.0146], ["N", 0.5018, 0.3335, 0.0135], ["N", 0.6642, 0.6659, 0.0148], ["N", 0.8367, 0.0023, 0.0133], ["N", 0.6693, 0.1685, 0.0135], ["N", 0.8336, 0.4989, 0.0152], ["N", 0.9998, 0.831, 0.0153], ["N", 0.0026, 0.3333, 0.0148], ["Ga", 0.1677, 0.6674, 0.0585], ["Ga", 0.3336, 0.0004, 0.0581], ["Ga", 0.1675, 0.1668, 0.0579], ["Ga", 0.3335, 0.5001, 0.0575], ["Ga", 0.5002, 0.8335, 0.0582], ["Ga", 0.5003, 0.3334, 0.0577], ["Ga", 0.6658, 0.6664, 0.0583], ["Ga", 0.8338, 0.0005, 0.0577], ["Ga", 0.6674, 0.1673, 0.0578], ["Ga", 0.8329, 0.4995, 0.0586], ["Ga", 0.0001, 0.833, 0.0587], ["Ga", 0.0005, 0.3329, 0.0584], ["N", 0.0, 0.5, 0.0728], ["N", 0.1667, 0.8333, 0.0728], ["N", 0.0, 0.0, 0.0728], ["N", 0.1667, 0.3333, 0.0728], ["N", 0.3333, 0.6667, 0.0728], ["N", 0.3333, 0.1667, 0.0728], ["N", 0.5, 0.5, 0.0728], ["N", 0.6667, 0.8333, 0.0728], ["N", 0.5, 0.0, 0.0728], ["N", 0.6667, 0.3333, 0.0728], ["N", 0.8333, 0.6667, 0.0728], ["N", 0.8333, 0.1667, 0.0728], ["Ga", 0.0, 0.5, 0.1168], ["Ga", 0.1667, 0.8333, 0.1168], ["Ga", 0.0, 0.0, 0.1168], ["Ga", 0.1667, 0.3333, 0.1168], ["Ga", 0.3333, 0.6667, 0.1168], ["Ga", 0.3333, 0.1667, 0.1168], ["Ga", 0.5, 0.5, 0.1168], ["Ga", 0.6667, 0.8333, 0.1168], ["Ga", 0.5, 0.0, 0.1168], ["Ga", 0.6667, 0.3333, 0.1168], ["Ga", 0.8333, 0.6667, 0.1168], ["Ga", 0.8333, 0.1667, 0.1168], ["N", 0.1667, 0.6667, 0.1311], ["N", 0.3333, 1.0, 0.1311], ["N", 0.1667, 0.1667, 0.1311], ["N", 0.3333, 0.5, 0.1311], ["N", 0.5, 0.8333, 0.1311], ["N", 0.5, 0.3333, 0.1311], ["N", 0.6667, 0.6667, 0.1311], ["N", 0.8333, 1.0, 0.1311], ["N", 0.6667, 0.1667, 0.1311], ["N", 0.8333, 0.5, 0.1311], ["N", 0.0, 0.8333, 0.1311], ["N", 1.0, 0.3333, 0.1311], ["Ga", 0.1667, 0.6667, 0.1751], ["Ga", 0.3333, 1.0, 0.1751], ["Ga", 0.1667, 0.1667, 0.1751], ["Ga", 0.3333, 0.5, 0.1751], ["Ga", 0.5, 0.8333, 0.1751], ["Ga", 0.5, 0.3333, 0.1751], ["Ga", 0.6667, 0.6667, 0.1751], ["Ga", 0.8333, 1.0, 0.1751], ["Ga", 0.6667, 0.1667, 0.1751], ["Ga", 0.8333, 0.5, 0.1751], ["Ga", 0.0, 0.8333, 0.1751], ["Ga", 1.0, 0.3333, 0.1751], ["N", 0.0, 0.5, 0.1895], ["N", 0.1667, 0.8333, 0.1895], ["N", 0.0, 0.0, 0.1895], ["N", 0.1667, 0.3333, 0.1895], ["N", 0.3333, 0.6667, 0.1895], ["N", 0.3333, 0.1667, 0.1895], ["N", 0.5, 0.5, 0.1895], ["N", 0.6667, 0.8333, 0.1895], ["N", 0.5, 0.0, 0.1895], ["N", 0.6667, 0.3333, 0.1895], ["N", 0.8333, 0.6667, 0.1895], ["N", 0.8333, 0.1667, 0.1895], ["Ga", 0.0, 0.5, 0.2335], ["Ga", 0.1667, 0.8333, 0.2335], ["Ga", 0.0, 0.0, 0.2335], ["Ga", 0.1667, 0.3333, 0.2335], ["Ga", 0.3333, 0.6667, 0.2335], ["Ga", 0.3333, 0.1667, 0.2335], ["Ga", 0.5, 0.5, 0.2335], ["Ga", 0.6667, 0.8333, 0.2335], ["Ga", 0.5, 0.0, 0.2335], ["Ga", 0.6667, 0.3333, 0.2335], ["Ga", 0.8333, 0.6667, 0.2335], ["Ga", 0.8333, 0.1667, 0.2335], ["N", 0.1667, 0.6667, 0.2479], ["N", 0.3333, 1.0, 0.2479], ["N", 0.1667, 0.1667, 0.2479], ["N", 0.3333, 0.5, 0.2479], ["N", 0.5, 0.8333, 0.2479], ["N", 0.5, 0.3333, 0.2479], ["N", 0.6667, 0.6667, 0.2479], ["N", 0.8333, 1.0, 0.2479], ["N", 0.6667, 0.1667, 0.2479], ["N", 0.8333, 0.5, 0.2479], ["N", 0.0, 0.8333, 0.2479], ["N", 1.0, 0.3333, 0.2479], ["H", 0.3333, 1.0, 0.2708], ["H", 0.1667, 0.1667, 0.2708], ["H", 0.3333, 0.5, 0.2708], ["H", 0.5, 0.8333, 0.2708], ["H", 0.6667, 0.6667, 0.2708], ["H", 0.6667, 0.1667, 0.2708], ["H", 0.8333, 0.5, 0.2708], ["H", 0.0, 0.8333, 0.2708], ["H", 1.0, 0.3333, 0.2708], ["Zr", 0.9111, 0.0786, 0.8198], ["O", 0.9931, 0.8417, 0.8981], ["O", 0.8665, 0.1995, 0.957], ["O", 0.6917, 0.8416, 0.6735], ["Zr", 0.4049, 0.4703, 0.8056], ["Zr", 0.0196, 0.7296, 0.7517], ["O", 0.4421, 0.6731, 0.7904], ["O", 0.5105, 0.0081, 0.9581], ["Zr", 0.6215, 0.3899, 0.7696], ["O", 0.4244, 0.2958, 0.7876], ["O", 0.0897, 0.5242, 0.9048], ["O", 0.8745, 0.6676, 0.8529], ["O", 0.1436, 0.6088, 0.7847], ["O", 0.2308, 0.3758, 0.7768], ["Mg", 0.422, 0.2363, 0.8651], ["O", 0.2502, 0.5524, 0.7255], ["O", 0.822, 0.6606, 0.7421], ["O", 0.5544, 0.923, 0.7392], ["O", 0.3325, 0.1565, 0.6704], ["Zr", 0.9788, 0.1206, 0.9343], ["O", 0.5467, 0.9921, 0.9014], ["O", 0.6755, 0.6513, 0.9003], ["O", 0.6759, 0.3353, 0.671], ["O", 0.5995, 0.6989, 0.7262], ["Zr", 0.3525, 0.9374, 0.8697], ["O", 0.2672, 0.0518, 0.8474], ["O", 0.6769, 0.392, 0.7274], ["Zr", 0.822, 0.3765, 0.702], ["O", 0.1763, 0.8258, 0.6718], ["Zr", 0.7834, 0.1439, 0.754], ["Zr", 0.2976, 0.7115, 0.8165], ["O", 0.0497, 0.2446, 0.8431], ["O", 0.9632, 0.2967, 0.7258], ["O", 0.299, 0.4255, 0.8954], ["O", 0.9551, 0.926, 0.8372], ["O", 0.2372, 0.8275, 0.7276], ["Zr", 0.6197, 0.7944, 0.7678], ["O", 0.5046, 0.3452, 0.9063], ["O", 0.7654, 0.9651, 0.8525], ["O", 0.4637, 0.8737, 0.8427], ["O", 0.0223, 0.8705, 0.7219], ["O", 0.0213, 0.4985, 0.8493], ["Zr", 0.5322, 0.1602, 0.9287], ["Zr", 0.2516, 0.1949, 0.7605], ["Mg", 0.1695, 0.6701, 0.9393], ["O", 0.3526, 0.0699, 0.9035], ["O", 0.6966, 0.1736, 0.7173], ["Mg", 0.8836, 0.3838, 0.8187], ["O", 0.1893, 0.785, 0.8424], ["O", 0.4683, 0.7176, 0.8965], ["O", 0.442, 0.4049, 0.8444], ["O", 0.9255, 0.2935, 0.7833], ["O", 0.955, 0.2553, 0.8996], ["O", 0.3783, 0.124, 0.7265], ["Zr", 0.818, 0.7826, 0.7063], ["O", 0.7807, 0.1881, 0.8371], ["Zr", 0.3256, 0.321, 0.9314], ["Zr", 0.0192, 0.6524, 0.878], ["Zr", 0.4191, 0.5398, 0.7068], ["O", 0.4926, 0.4764, 0.9566], ["Zr", 0.1552, 0.9556, 0.9264], ["O", 0.2045, 0.8004, 0.9021], ["O", 0.8179, 0.9799, 0.9068], ["O", 0.016, 0.9884, 0.9586], ["O", 0.8308, 0.1467, 0.6715], ["O", 0.1516, 0.1421, 0.9122], ["O", 0.0014, 0.5037, 0.6725], ["O", 0.1452, 0.1434, 0.722], ["O", 0.4075, 0.3837, 0.7299], ["Zr", 0.0091, 0.1702, 0.6962], ["Zr", 0.6491, 0.9814, 0.6949], ["O", 0.3472, 0.1627, 0.9562], ["Zr", 0.4076, 0.9847, 0.7514], ["Zr", 0.7899, 0.6707, 0.8118], ["Zr", 0.1049, 0.4466, 0.7588], ["O", 0.0138, 0.511, 0.9615], ["O", 0.7785, 0.4708, 0.7994], ["Zr", 0.5804, 0.0565, 0.8175], ["O", 0.0862, 0.0996, 0.7933], ["O", 0.3424, 0.6975, 0.9578], ["Zr", 0.6872, 0.5214, 0.9316], ["O", 0.998, 0.7619, 0.7954], ["O", 0.3997, 0.9015, 0.7915], ["O", 0.6774, 0.3392, 0.9562], ["O", 0.5226, 0.1348, 0.8507], ["O", 0.1619, 0.8322, 0.9591], ["O", 0.8036, 0.6484, 0.9615], ["O", 0.5036, 0.9809, 0.6711], ["Zr", 0.1316, 0.9575, 0.8149], ["O", 0.7163, 0.2486, 0.9051], ["O", 0.6003, 0.5593, 0.7856], ["Zr", 0.514, 0.8322, 0.934], ["Zr", 0.1277, 0.4094, 0.8704], ["O", 0.657, 0.8358, 0.959], ["Zr", 0.203, 0.9999, 0.698], ["Zr", 0.8231, 0.8272, 0.8751], ["O", 0.0045, 0.5548, 0.7295], ["Zr", 0.7506, 0.1019, 0.8822], ["O", 0.151, 0.3217, 0.672], ["O", 0.3069, 0.5496, 0.8401], ["O", 0.012, 0.9996, 0.6735], ["Zr", 0.1765, 0.6559, 0.6958], ["O", 0.7903, 0.8282, 0.7873], ["O", 0.3338, 0.6497, 0.6731], ["Mg", 0.4966, 0.3072, 0.6965], ["O", 0.4925, 0.4781, 0.6727], ["O", 0.8601, 0.5312, 0.909], ["O", 0.1614, 0.304, 0.9575], ["O", 0.2381, 0.0017, 0.7736], ["Zr", 0.4944, 0.5768, 0.8753], ["O", 0.8235, 0.0072, 0.7267], ["O", 0.7173, 0.0076, 0.7901], ["Zr", 0.9029, 0.3823, 0.928], ["O", 0.6525, 0.6876, 0.8434], ["O", 0.6016, 0.1715, 0.7761], ["O", 0.8295, 0.6742, 0.674]]}, "structure_after_r2scan": {"lattice_angstrom": [[9.567, 5.524, 0.0], [-9.567, 5.524, 0.0], [0.0, 0.0, 44.488]], "sites_fractional": [["Ga", 0.9995, 0.4987, 0.63], ["Ga", 0.167, 0.8318, 0.6302], ["Ga", 0.0004, 0.9981, 0.6316], ["Ga", 0.1655, 0.3317, 0.6314], ["Ga", 0.3362, 0.6649, 0.6311], ["Ga", 0.3317, 0.1643, 0.6298], ["Ga", 0.4982, 0.4955, 0.6311], ["Ga", 0.6695, 0.8312, 0.6311], ["Ga", 0.4976, 0.9969, 0.63], ["Ga", 0.6663, 0.3311, 0.6291], ["Ga", 0.8315, 0.6647, 0.6326], ["Ga", 0.8315, 0.1635, 0.6299], ["N", 0.1686, 0.6653, 0.6167], ["N", 0.3323, 0.9975, 0.6157], ["N", 0.1647, 0.165, 0.6164], ["N", 0.3322, 0.4971, 0.6167], ["N", 0.502, 0.8303, 0.6165], ["N", 0.499, 0.3308, 0.6159], ["N", 0.6653, 0.6632, 0.617], ["N", 0.8348, 0.998, 0.6164], ["N", 0.6656, 0.1635, 0.6158], ["N", 0.834, 0.5013, 0.6164], ["N", 0.9988, 0.831, 0.6172], ["N", 0.9984, 0.3317, 0.6164], ["Ga", 0.1673, 0.6667, 0.5725], ["Ga", 0.3333, 0.9998, 0.5722], ["Ga", 0.1661, 0.1664, 0.5726], ["Ga", 0.3331, 0.4995, 0.5727], ["Ga", 0.5005, 0.8327, 0.5726], ["Ga", 0.4997, 0.3332, 0.5723], ["Ga", 0.6666, 0.6662, 0.5729], ["Ga", 0.8338, 0.9996, 0.5725], ["Ga", 0.6666, 0.1661, 0.5721], ["Ga", 0.8337, 0.501, 0.5725], ["Ga", 0.9995, 0.833, 0.5729], ["Ga", 0.0, 0.3331, 0.5725], ["N", 0.0, 0.5, 0.5579], ["N", 0.1667, 0.8333, 0.5579], ["N", 0.0, 0.0, 0.5579], ["N", 0.1667, 0.3333, 0.5579], ["N", 0.3333, 0.6667, 0.5579], ["N", 0.3333, 0.1667, 0.5579], ["N", 0.5, 0.5, 0.5579], ["N", 0.6667, 0.8333, 0.5579], ["N", 0.5, 0.0, 0.5579], ["N", 0.6667, 0.3333, 0.5579], ["N", 0.8333, 0.6667, 0.5579], ["N", 0.8333, 0.1667, 0.5579], ["Ga", 0.0, 0.5, 0.5139], ["Ga", 0.1667, 0.8333, 0.5139], ["Ga", 0.0, 0.0, 0.5139], ["Ga", 0.1667, 0.3333, 0.5139], ["Ga", 0.3333, 0.6667, 0.5139], ["Ga", 0.3333, 0.1667, 0.5139], ["Ga", 0.5, 0.5, 0.5139], ["Ga", 0.6667, 0.8333, 0.5139], ["Ga", 0.5, 0.0, 0.5139], ["Ga", 0.6667, 0.3333, 0.5139], ["Ga", 0.8333, 0.6667, 0.5139], ["Ga", 0.8333, 0.1667, 0.5139], ["N", 0.1667, 0.6667, 0.4995], ["N", 0.3333, 1.0, 0.4995], ["N", 0.1667, 0.1667, 0.4995], ["N", 0.3333, 0.5, 0.4995], ["N", 0.5, 0.8333, 0.4995], ["N", 0.5, 0.3333, 0.4995], ["N", 0.6667, 0.6667, 0.4995], ["N", 0.8333, 1.0, 0.4995], ["N", 0.6667, 0.1667, 0.4995], ["N", 0.8333, 0.5, 0.4995], ["N", 0.0, 0.8333, 0.4995], ["N", 1.0, 0.3333, 0.4995], ["Ga", 0.1667, 0.6667, 0.4555], ["Ga", 0.3333, 1.0, 0.4555], ["Ga", 0.1667, 0.1667, 0.4555], ["Ga", 0.3333, 0.5, 0.4555], ["Ga", 0.5, 0.8333, 0.4555], ["Ga", 0.5, 0.3333, 0.4555], ["Ga", 0.6667, 0.6667, 0.4555], ["Ga", 0.8333, 1.0, 0.4555], ["Ga", 0.6667, 0.1667, 0.4555], ["Ga", 0.8333, 0.5, 0.4555], ["Ga", 0.0, 0.8333, 0.4555], ["Ga", 1.0, 0.3333, 0.4555], ["N", 0.0, 0.5, 0.4412], ["N", 0.1667, 0.8333, 0.4412], ["N", 0.0, 0.0, 0.4412], ["N", 0.1667, 0.3333, 0.4412], ["N", 0.3333, 0.6667, 0.4412], ["N", 0.3333, 0.1667, 0.4412], ["N", 0.5, 0.5, 0.4412], ["N", 0.6667, 0.8333, 0.4412], ["N", 0.5, 0.0, 0.4412], ["N", 0.6667, 0.3333, 0.4412], ["N", 0.8333, 0.6667, 0.4412], ["N", 0.8333, 0.1667, 0.4412], ["Ga", 0.0, 0.5, 0.3972], ["Ga", 0.1667, 0.8333, 0.3972], ["Ga", 0.0, 0.0, 0.3972], ["Ga", 0.1667, 0.3333, 0.3972], ["Ga", 0.3333, 0.6667, 0.3972], ["Ga", 0.3333, 0.1667, 0.3972], ["Ga", 0.5, 0.5, 0.3972], ["Ga", 0.6667, 0.8333, 0.3972], ["Ga", 0.5, 0.0, 0.3972], ["Ga", 0.6667, 0.3333, 0.3972], ["Ga", 0.8333, 0.6667, 0.3972], ["Ga", 0.8333, 0.1667, 0.3972], ["N", 0.1667, 0.6667, 0.3828], ["N", 0.3333, 1.0, 0.3828], ["N", 0.1667, 0.1667, 0.3828], ["N", 0.3333, 0.5, 0.3828], ["N", 0.5, 0.8333, 0.3828], ["N", 0.5, 0.3333, 0.3828], ["N", 0.6667, 0.6667, 0.3828], ["N", 0.8333, 1.0, 0.3828], ["N", 0.6667, 0.1667, 0.3828], ["N", 0.8333, 0.5, 0.3828], ["N", 0.0, 0.8333, 0.3828], ["N", 1.0, 0.3333, 0.3828], ["H", 0.3333, 1.0, 0.3598], ["H", 0.1667, 0.1667, 0.3598], ["H", 0.3333, 0.5, 0.3598], ["H", 0.5, 0.8333, 0.3598], ["H", 0.6667, 0.6667, 0.3598], ["H", 0.6667, 0.1667, 0.3598], ["H", 0.8333, 0.5, 0.3598], ["H", 0.0, 0.8333, 0.3598], ["H", 1.0, 0.3333, 0.3598], ["Ga", 0.0016, 0.5039, 0.002], ["Ga", 0.1659, 0.8353, 0.0004], ["Ga", 0.0016, 0.9982, 0.0007], ["Ga", 0.1652, 0.3332, 0.9994], ["Ga", 0.3349, 0.6729, 0.9995], ["Ga", 0.3351, 0.1681, 0.9989], ["Ga", 0.5, 0.5022, 0.9985], ["Ga", 0.6671, 0.8351, 0.0], ["Ga", 0.5009, 0.0031, 0.0005], ["Ga", 0.6692, 0.3383, 0.999], ["Ga", 0.8314, 0.6678, 0.001], ["Ga", 0.8362, 0.1731, 0.9992], ["N", 0.1692, 0.671, 0.015], ["N", 0.3339, 0.0024, 0.0142], ["N", 0.1687, 0.1676, 0.0141], ["N", 0.3328, 0.5028, 0.0127], ["N", 0.5011, 0.8373, 0.0148], ["N", 0.5013, 0.3356, 0.0136], ["N", 0.6632, 0.6675, 0.0147], ["N", 0.8357, 0.0044, 0.0134], ["N", 0.6691, 0.1711, 0.0136], ["N", 0.833, 0.5011, 0.015], ["N", 0.9988, 0.8326, 0.0151], ["N", 0.0023, 0.336, 0.0148], ["Ga", 0.1675, 0.6676, 0.0585], ["Ga", 0.3334, 0.0005, 0.0581], ["Ga", 0.1674, 0.1669, 0.058], ["Ga", 0.3334, 0.5005, 0.0575], ["Ga", 0.5, 0.8337, 0.0583], ["Ga", 0.5003, 0.3337, 0.0577], ["Ga", 0.6656, 0.6665, 0.0582], ["Ga", 0.8336, 0.0007, 0.0578], ["Ga", 0.6673, 0.1676, 0.0579], ["Ga", 0.8328, 0.4998, 0.0585], ["Ga", 0.9998, 0.833, 0.0586], ["Ga", 0.0005, 0.3334, 0.0584], ["N", 0.0, 0.5, 0.0728], ["N", 0.1667, 0.8333, 0.0728], ["N", 0.0, 0.0, 0.0728], ["N", 0.1667, 0.3333, 0.0728], ["N", 0.3333, 0.6667, 0.0728], ["N", 0.3333, 0.1667, 0.0728], ["N", 0.5, 0.5, 0.0728], ["N", 0.6667, 0.8333, 0.0728], ["N", 0.5, 0.0, 0.0728], ["N", 0.6667, 0.3333, 0.0728], ["N", 0.8333, 0.6667, 0.0728], ["N", 0.8333, 0.1667, 0.0728], ["Ga", 0.0, 0.5, 0.1168], ["Ga", 0.1667, 0.8333, 0.1168], ["Ga", 0.0, 0.0, 0.1168], ["Ga", 0.1667, 0.3333, 0.1168], ["Ga", 0.3333, 0.6667, 0.1168], ["Ga", 0.3333, 0.1667, 0.1168], ["Ga", 0.5, 0.5, 0.1168], ["Ga", 0.6667, 0.8333, 0.1168], ["Ga", 0.5, 0.0, 0.1168], ["Ga", 0.6667, 0.3333, 0.1168], ["Ga", 0.8333, 0.6667, 0.1168], ["Ga", 0.8333, 0.1667, 0.1168], ["N", 0.1667, 0.6667, 0.1311], ["N", 0.3333, 1.0, 0.1311], ["N", 0.1667, 0.1667, 0.1311], ["N", 0.3333, 0.5, 0.1311], ["N", 0.5, 0.8333, 0.1311], ["N", 0.5, 0.3333, 0.1311], ["N", 0.6667, 0.6667, 0.1311], ["N", 0.8333, 1.0, 0.1311], ["N", 0.6667, 0.1667, 0.1311], ["N", 0.8333, 0.5, 0.1311], ["N", 0.0, 0.8333, 0.1311], ["N", 1.0, 0.3333, 0.1311], ["Ga", 0.1667, 0.6667, 0.1751], ["Ga", 0.3333, 1.0, 0.1751], ["Ga", 0.1667, 0.1667, 0.1751], ["Ga", 0.3333, 0.5, 0.1751], ["Ga", 0.5, 0.8333, 0.1751], ["Ga", 0.5, 0.3333, 0.1751], ["Ga", 0.6667, 0.6667, 0.1751], ["Ga", 0.8333, 1.0, 0.1751], ["Ga", 0.6667, 0.1667, 0.1751], ["Ga", 0.8333, 0.5, 0.1751], ["Ga", 0.0, 0.8333, 0.1751], ["Ga", 1.0, 0.3333, 0.1751], ["N", 0.0, 0.5, 0.1895], ["N", 0.1667, 0.8333, 0.1895], ["N", 0.0, 0.0, 0.1895], ["N", 0.1667, 0.3333, 0.1895], ["N", 0.3333, 0.6667, 0.1895], ["N", 0.3333, 0.1667, 0.1895], ["N", 0.5, 0.5, 0.1895], ["N", 0.6667, 0.8333, 0.1895], ["N", 0.5, 0.0, 0.1895], ["N", 0.6667, 0.3333, 0.1895], ["N", 0.8333, 0.6667, 0.1895], ["N", 0.8333, 0.1667, 0.1895], ["Ga", 0.0, 0.5, 0.2335], ["Ga", 0.1667, 0.8333, 0.2335], ["Ga", 0.0, 0.0, 0.2335], ["Ga", 0.1667, 0.3333, 0.2335], ["Ga", 0.3333, 0.6667, 0.2335], ["Ga", 0.3333, 0.1667, 0.2335], ["Ga", 0.5, 0.5, 0.2335], ["Ga", 0.6667, 0.8333, 0.2335], ["Ga", 0.5, 0.0, 0.2335], ["Ga", 0.6667, 0.3333, 0.2335], ["Ga", 0.8333, 0.6667, 0.2335], ["Ga", 0.8333, 0.1667, 0.2335], ["N", 0.1667, 0.6667, 0.2479], ["N", 0.3333, 1.0, 0.2479], ["N", 0.1667, 0.1667, 0.2479], ["N", 0.3333, 0.5, 0.2479], ["N", 0.5, 0.8333, 0.2479], ["N", 0.5, 0.3333, 0.2479], ["N", 0.6667, 0.6667, 0.2479], ["N", 0.8333, 1.0, 0.2479], ["N", 0.6667, 0.1667, 0.2479], ["N", 0.8333, 0.5, 0.2479], ["N", 0.0, 0.8333, 0.2479], ["N", 1.0, 0.3333, 0.2479], ["H", 0.3333, 1.0, 0.2708], ["H", 0.1667, 0.1667, 0.2708], ["H", 0.3333, 0.5, 0.2708], ["H", 0.5, 0.8333, 0.2708], ["H", 0.6667, 0.6667, 0.2708], ["H", 0.6667, 0.1667, 0.2708], ["H", 0.8333, 0.5, 0.2708], ["H", 0.0, 0.8333, 0.2708], ["H", 1.0, 0.3333, 0.2708], ["Zr", 0.8991, 0.0712, 0.8191], ["O", 0.9793, 0.8444, 0.8992], ["O", 0.8635, 0.2033, 0.9574], ["O", 0.6904, 0.8451, 0.6732], ["Zr", 0.4004, 0.485, 0.8056], ["Zr", 0.0072, 0.7213, 0.7521], ["O", 0.4322, 0.6848, 0.7906], ["O", 0.5094, 0.0145, 0.9585], ["Zr", 0.6259, 0.4409, 0.7639], ["O", 0.4344, 0.3254, 0.7862], ["O", 0.0808, 0.5255, 0.9039], ["O", 0.8595, 0.666, 0.8537], ["O", 0.13, 0.614, 0.7831], ["O", 0.2251, 0.3839, 0.7772], ["Mg", 0.4159, 0.2449, 0.8636], ["O", 0.2417, 0.5508, 0.7251], ["O", 0.8016, 0.6506, 0.744], ["O", 0.5453, 0.9221, 0.7396], ["O", 0.3248, 0.1521, 0.6709], ["Zr", 0.9712, 0.1224, 0.9341], ["O", 0.5396, 0.9973, 0.9009], ["O", 0.6594, 0.6521, 0.9005], ["O", 0.6714, 0.3342, 0.6701], ["O", 0.5932, 0.7051, 0.7252], ["Zr", 0.3416, 0.9408, 0.87], ["O", 0.254, 0.0559, 0.8498], ["O", 0.6778, 0.3907, 0.7254], ["Zr", 0.8189, 0.3714, 0.7004], ["O", 0.1709, 0.8283, 0.6723], ["Zr", 0.7696, 0.1464, 0.7547], ["Zr", 0.2841, 0.7164, 0.8159], ["O", 0.0343, 0.2408, 0.8432], ["O", 0.9556, 0.2955, 0.7261], ["O", 0.2901, 0.4254, 0.8947], ["O", 0.9455, 0.9213, 0.8375], ["O", 0.2247, 0.8292, 0.729], ["Zr", 0.6157, 0.7973, 0.7684], ["O", 0.4973, 0.3397, 0.9068], ["O", 0.7591, 0.9673, 0.8529], ["O", 0.4508, 0.8749, 0.8428], ["O", 0.0075, 0.8638, 0.723], ["O", 0.0083, 0.4984, 0.8483], ["Zr", 0.5255, 0.1635, 0.9285], ["Zr", 0.2524, 0.205, 0.7623], ["Mg", 0.1655, 0.6728, 0.9385], ["O", 0.3421, 0.0657, 0.905], ["O", 0.687, 0.1698, 0.7168], ["Mg", 0.8624, 0.3859, 0.8181], ["O", 0.1767, 0.7915, 0.8418], ["O", 0.452, 0.7218, 0.8973], ["O", 0.4329, 0.4137, 0.8442], ["O", 0.9122, 0.3013, 0.783], ["O", 0.9485, 0.2575, 0.8998], ["O", 0.3692, 0.126, 0.7265], ["Zr", 0.8083, 0.7849, 0.7056], ["O", 0.7654, 0.1891, 0.8371], ["Zr", 0.3187, 0.3213, 0.9311], ["Zr", 0.0079, 0.651, 0.8773], ["Zr", 0.4135, 0.544, 0.7061], ["O", 0.4869, 0.4773, 0.9566], ["Zr", 0.1445, 0.955, 0.9267], ["O", 0.1895, 0.7994, 0.9015], ["O", 0.8047, 0.9824, 0.9076], ["O", 0.0079, 0.9907, 0.9588], ["O", 0.8279, 0.1528, 0.6721], ["O", 0.1447, 0.1434, 0.9126], ["O", 0.0002, 0.5067, 0.6722], ["O", 0.1398, 0.1464, 0.7239], ["O", 0.4223, 0.3987, 0.7304], ["Zr", 0.0036, 0.1707, 0.6973], ["Zr", 0.6415, 0.9788, 0.6959], ["O", 0.3427, 0.1666, 0.9567], ["Zr", 0.4063, 0.9943, 0.7523], ["Zr", 0.7884, 0.6859, 0.8128], ["Zr", 0.0941, 0.4474, 0.7589], ["O", 0.0102, 0.5147, 0.9612], ["O", 0.7646, 0.4854, 0.7977], ["Zr", 0.568, 0.0564, 0.8173], ["O", 0.084, 0.1058, 0.7946], ["O", 0.3398, 0.7056, 0.958], ["Zr", 0.6793, 0.5245, 0.9313], ["O", 0.9942, 0.7705, 0.7948], ["O", 0.3837, 0.9017, 0.7918], ["O", 0.6742, 0.3428, 0.9561], ["O", 0.508, 0.1363, 0.85], ["O", 0.1579, 0.8349, 0.9591], ["O", 0.7987, 0.6495, 0.9611], ["O", 0.5013, 0.981, 0.6708], ["Zr", 0.1283, 0.9622, 0.8157], ["O", 0.7111, 0.252, 0.9051], ["O", 0.5971, 0.5943, 0.7844], ["Zr", 0.5118, 0.8408, 0.9344], ["Zr", 0.116, 0.4082, 0.8695], ["O", 0.6523, 0.8387, 0.9593], ["Zr", 0.1934, 0.9998, 0.6995], ["Zr", 0.8118, 0.8289, 0.8761], ["O", 0.9948, 0.5521, 0.7287], ["Zr", 0.7443, 0.1074, 0.8819], ["O", 0.1468, 0.3195, 0.6727], ["O", 0.2954, 0.5553, 0.8401], ["O", 0.0056, 0.9995, 0.6744], ["Zr", 0.171, 0.6594, 0.6963], ["O", 0.7942, 0.8483, 0.7886], ["O", 0.3296, 0.6539, 0.6733], ["Mg", 0.4928, 0.3049, 0.6962], ["O", 0.4845, 0.4782, 0.6724], ["O", 0.8513, 0.5328, 0.9087], ["O", 0.158, 0.3059, 0.9578], ["O", 0.2503, 0.0258, 0.7766], ["Zr", 0.4804, 0.5863, 0.8747], ["O", 0.8149, 0.0062, 0.7268], ["O", 0.7079, 0.0092, 0.7906], ["Zr", 0.8964, 0.3856, 0.928], ["O", 0.6405, 0.6933, 0.8433], ["O", 0.591, 0.1586, 0.7752], ["O", 0.8227, 0.6757, 0.6741]]}, "definitions": "The barrier for holes is the channel's valence edge less the insulator's, and that for electrons is the insulator's conduction edge less the channel's. By our own rule, the glass's valence edge passes over one filled level for every 20 anions, which in oxides usually puts it 0.2 to 0.7 eV under the highest, and with nitrogen can put it further. Its conduction edge passes over up to as many empty levels that are spread over fewer than ten atoms.", "run_times": ["r²SCAN and HSE06 on the channel's crystal (4 atoms): 11 s on 16 vCPUs (Intel Xeon).", "melt, quench and vibrations of the glass with PET-MAD, 6 runs (104 atoms): 2,527 to 2,628 s each on 4 vCPUs (AMD EPYC).", "r²SCAN relaxation of the glass in the DFT code, 6 runs (104 atoms): 164 to 568 s each on 16 vCPUs (AMD EPYC).", "levels of the glass in the DFT code, once with HSE06 and twice with dielectric-dependent PBE0, 6 runs (104 atoms): 197 to 679 s each on 16 vCPUs (AMD EPYC, Intel Xeon).", "melt and quench of the insulator on the channel with PET-MAD, 10 runs (284 atoms): 580 to 3,036 s each on 16 vCPUs (AMD EPYC, Intel Xeon).", "r²SCAN relaxation of the stack in the DFT code, 10 runs (374 atoms): 377 to 968 s each on 16 vCPUs (Intel Xeon)."]}